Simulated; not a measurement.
{"formula": "CsHgFe2Cl6", "space_group": "C2/c", "property": "a calculation that gave no result", "of": {"calculation": "relaxation and ground state"}, "method": {"name": "r²SCAN+U+rVV10 (U = 2.5 eV on Fe)", "program": "dft"}, "structure": {"cell": {"a": 16.5, "b": 14.499, "c": 6.099, "beta": 90.33}, "sites": [["Cs", "4e", 0, 0.1928, 0.25], ["Hg", "4e", 0, 0.5677, 0.25], ["Fe", "8f", 0.2282, 0.0775, 0.6625], ["Cl", "8f", 0.1104, 0.1401, 0.7477], ["Cl", "8f", 0.1578, 0.358, 0.2401], ["Cl", "8f", 0.2265, 0.0749, 0.2769]], "relaxed_in": null, "starting_structure": "a calculated one from the Alexandria database"}, "notes_on_the_results": {"notes": ["It was stopped before it finished."]}, "run_times": {"relaxation_and_ground_state": ["The learned potential PET-OMat, first guess at the structure, which DFT may not use (20 atoms): 12 s on 4 vCPUs (AMD EPYC).", "r²SCAN+U+rVV10 single point, 20 runs (spin-polarised): from 47 s (20 atoms, 16 k-points) to 43 min (40 atoms, 24 k-points, light settings) on 16 vCPUs (Intel Xeon), summing to 4.3 h.", "r²SCAN+U+rVV10 single point, 3 runs (40 atoms, 24 k-points, spin-polarised, light settings): 16 to 24 min each on 32 vCPUs (Intel Xeon), summing to 57 min.", "r²SCAN+U+rVV10 search for the lowest filling of the orbitals, 4 runs (20 atoms, spin-polarised, light settings): from 12 min (9 k-points) to 15 min (4 k-points) on 4 vCPUs (Intel Xeon), summing to 55 min.", "r²SCAN+U+rVV10 single point, 59 runs (spin-polarised): from 18 s (20 atoms, 16 k-points) to 2.8 min (20 atoms, 96 k-points) on 16 vCPUs, summing to 45 min.", "r²SCAN+U+rVV10 single point, 2 runs (20 atoms, 24 k-points, light settings): 55 s each on 4 vCPUs (Intel Xeon).", "r²SCAN+U+rVV10 relaxation, 30 runs (spin-polarised): from 17 s (20 atoms, 16 k-points, 2 steps) to 43 min (20 atoms, 150 k-points, 20 steps) on 16 vCPUs, summing to 8.3 h.", "r²SCAN+U+rVV10 relaxation, with its SCF unconverged, 9 runs (spin-polarised): from 12 min (20 atoms, 72 k-points) to 39 min (20 atoms, 32 k-points, 9 steps) on 16 vCPUs, summing to 2.9 h.", "r²SCAN+U+rVV10 relaxation, 4 runs (20 atoms, spin-polarised): from 11 min (72 k-points, 2 steps) to 1.8 h (32 k-points, 27 steps) on 16 vCPUs (Intel Xeon), summing to 3.6 h.", "r²SCAN+U+rVV10 relaxation, 3 runs (20 atoms, 72 k-points, spin-polarised): from 94 min (17 steps) to 2.7 h (29 steps) on 32 vCPUs (Intel Xeon), summing to 6.6 h.", "r²SCAN+U+rVV10 relaxation, unconverged, 2 runs (20 atoms, 32 k-points, spin-polarised, 30 steps): 85 to 93 min each on 32 vCPUs (Intel Xeon).", "r²SCAN+U+rVV10 single point, with its SCF unconverged, 3 runs (40 atoms, 24 k-points, spin-polarised, light settings): 14 to 18 min each on 16 vCPUs (Intel Xeon), summing to 47 min.", "r²SCAN+U+rVV10 single point, with its SCF unconverged (40 atoms, 84 k-points, spin-polarised): 15 min on 32 vCPUs (AMD EPYC).", "r²SCAN+U+rVV10 relaxation, unfinished (40 atoms, 40 k-points, spin-polarised): 5.0 h on 32 vCPUs (Intel Xeon).", "Together these used 839 vCPU-hours."]}}